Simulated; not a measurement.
{"formula": "C19H16O2", "space_group": "P2_1", "property": "orbital make-up of the electronic states", "method": {"name": "r²SCAN+rVV10, with Löwdin's projections of the states", "program": "our DFT code", "known_error": "In our tests on 61 crystals, our DFT code and VASP agreed within 0.05 eV on a centre and 1 point on a share nine times in ten, but another choice of orbitals often changes a share by 10 to 60% of itself, and typically moves a centre by 0.1 eV, or by 0.3 for an early metal's d and 0.7 for a metal's p."}, "notes": ["Our DFT code projects the states on free atoms' orbitals, made orthogonal by Löwdin's method, and our own script averages over energy, so counts and shares are approximate.", "A shell's centre is the mean energy of the middle 80% of its filled states, over all its element's atoms, and its marks are the means around their 10% and 90% points. Its count includes its share of the bonds, so a formally empty shell has one too.", "What a shell has below the lowest energy that is counted, as in the 2s bands of N, O and F, is left out, so its count can be short.", "Energies are from the valence-band top, and states are counted down to −12 eV. A shell may have gaps between its marks, so its centre is a mean and needn't be a level. Weight in a distant band can pull a mark far out, and the centre too.", "The shares of the highest filled and the lowest empty state are means over any states that are degenerate with them. Those within 0.3 eV can differ, since a flatter band nearby can outweigh that state.", "The rest of the states lies in shells that aren't named, such as most elements' outer s, or in no orbital, as between the atoms.", "The remaining notes are on the crystal's structure and ground state.", "In a crystal of molecules, the gap in r²SCAN+rVV10 was typically 35 to 45% narrower than by G₀W₀ in our tests."], "structure": {"cell": {"a": 6.2, "b": 7.681, "c": 14.802, "beta": 100.18}, "sites": [["C", "2a", 0.0061, 0, 0.2047], ["C", "2a", 0.0368, 0.8336, 0.1609], ["C", "2a", 0.056, 0.8166, 0.7119], ["C", "2a", 0.0605, 0.131, 0.9526], ["C", "2a", 0.1412, 0.8431, 0.4711], ["C", "2a", 0.1472, 0.7709, 0.3854], ["C", "2a", 0.1552, 0.2554, 0.2884], ["C", "2a", 0.1629, 0.5786, 0.1032], ["C", "2a", 0.1861, 0.0986, 0.2461], ["C", "2a", 0.1867, 0.703, 0.1831], ["C", "2a", 0.2058, 0.5638, 0.7967], ["C", "2a", 0.2362, 0.7214, 0.7549], ["C", "2a", 0.2457, 0.021, 0.9343], ["C", "2a", 0.3274, 0.9218, 0.5206], ["C", "2a", 0.3424, 0.7705, 0.3506], ["C", "2a", 0.3599, 0.6857, 0.2616], ["C", "2a", 0.3687, 0.9247, -0.0021], ["C", "2a", 0.4701, 0.3463, 0.5984], ["C", "2a", 0.4791, 0.425, 0.5149], ["H", "2a", -0.0086, 0.8374, 0.4993], ["H", "2a", 0.0009, 0.7134, 0.3454], ["H", "2a", 0.059, 0.1436, 0.0259], ["H", "2a", 0.0822, 0.9405, 0.6807], ["H", "2a", 0.1642, 0.4427, 0.1251], ["H", "2a", 0.2962, 0.3306, 0.3205], ["H", "2a", 0.2756, 0.0226, 0.8641], ["H", "2a", 0.2945, 0.5951, 0.0636], ["H", "2a", 0.3241, 0.9812, 0.5868], ["H", "2a", 0.3443, 0.4881, 0.8306], ["H", "2a", 0.3502, 0.0517, 0.245], ["H", "2a", 0.3414, 0.9237, 0.0684], ["H", "2a", 0.3202, 0.347, 0.6266], ["H", "2a", 0.3359, 0.4903, 0.4774], ["H", "2a", 0.3991, 0.7739, 0.7569], ["H", "2a", 0.4992, 0.8426, 0.9823], ["O", "2a", 0.0977, 0.309, 0.9198], ["O", "2a", 0.4764, 0.0955, 0.7431]], "relaxed_in": "r²SCAN+rVV10", "starting_structure": "a measured one from the Crystallography Open Database"}, "values": {"filled_shells": {"C 2p": {"electrons_per_atom": 2.8, "centre_eV": -4.71, "lower_mark_eV": -9.5, "upper_mark_eV": -1.0}, "H 1s": {"electrons_per_atom": 0.7, "centre_eV": -5.61, "lower_mark_eV": -9.8, "upper_mark_eV": -3.0}, "O 2p": {"electrons_per_atom": 4.5, "centre_eV": -3.79, "lower_mark_eV": -8.0, "upper_mark_eV": -0.3}}, "shares_within_0.3_eV_of_the_valence_band_top_percent": {"C 2p": 65, "O 2p": 27, "H 1s": 7, "the rest": 2}, "shares_within_0.3_eV_of_the_conduction_band_bottom_percent": {"C 2p": 75, "O 2p": 20, "H 1s": 1, "the rest": 4}, "shares_of_the_highest_filled_state_percent": {"C 2p": 66, "O 2p": 27, "H 1s": 6, "the rest": 2}, "shares_of_the_lowest_empty_state_percent": {"C 2p": 76, "O 2p": 19, "H 1s": 1, "the rest": 4}}, "ground_state": {"method": "r²SCAN+rVV10", "program": "our DFT code", "energy_above_hull_meV_per_atom": 213, "magnetic_order": "none"}, "run_times": {"this_property": ["Our DFT code, r²SCAN+rVV10 single point with density of states (74 atoms, 48 k-points, 288-point k-mesh for the density of states): 10 min on 16 vCPUs (Intel Xeon)."]}}